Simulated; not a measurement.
{"subject": "Diffusion of one Mo adatom on Ag(111) under 3% of biaxial tension", "series": ["Adatoms on Ag(111) under 3% of biaxial tension, in which the adatom changes", "Mo adatoms on Ag(111), under strain, in which the biaxial strain changes"], "substrate": "The cell has Ag₆₄ and one adatom, in 11.88 × 11.88 Å at 60°, and is 22.6 Å high. It was cut from the fcc crystal (a = 4.077 Å in r²SCAN+rVV10), with close-packed rows along x, and its lowest 32 atoms are held. The clean slab was relaxed in each semilocal method, also from one random shake, which found nothing lower by over 0.02 eV. No other reconstruction was tried, whatever the real face does.", "method": {"r²SCAN+rVV10": "Plane-wave PAW in the DFT code, with a cutoff of 450 eV (the middle of a smooth one), 3 × 3 k-points centred on Γ, Gaussian smearing of 0.15 eV extrapolated to zero, and a dipole correction. Spin is collinear, with a free moment. Each site and saddle is converged to 0.03 eV/Å on DFT's own forces, and each saddle's DFT curvature along its path is negative or nearly zero, unless a doubt says otherwise. Forces had an SCF tolerance of 1e-6 eV an atom, which is looser than the default. Each energy had the default, and the program's search for lower electronic states.", "PBEsol": "Converged in the same way at its own lattice constant (-0.6%), with a cutoff of 420 eV. Its points began at r²SCAN+rVV10's, and it had no search of its own for other sites or paths.", "RPBE": "Converged in the same way at its own lattice constant (+3.3%), with a cutoff of 420 eV. Its points began at r²SCAN+rVV10's, and it had no search of its own for other sites or paths.", "search": "The learned potential PET-MAD-S v1.6.0 and then PET-OMat-S v1.0.0, corrected to this case's 16 r²SCAN+rVV10 points, proposed the structures. From 6 unlike places it found 2 sites and traced 1 path between sites, and 4 exchanges with one surface atom, of which DFT followed the lowest if it came within about 0.6 eV of the hops. Every energy here is DFT's, but which sites a saddle joins, and the stability of each point in other directions, rest on that corrected potential. An exchange that DFT didn't follow can still end far below the adatom's lowest site.", "left_out": "The energies have no zero-point or thermal part, and no spin–orbit coupling. The cell is neutral, and the surface has no defects but those named."}, "known_errors": ["No measurement on a strained, capped, alloyed or partly covered metal was compared. Against 87 measured barriers on flat faces, mostly of metals, r²SCAN+rVV10's median error is 26% (0.08 eV), more often too high than too low, which misses our mark of 20%. Between cases that share an adatom or a substrate and differ by over 0.1 eV, it has the right order in 169 of 186 pairs, with a mean error of 47% of the mean difference. The measurements have errors too, and those of different laboratories sometimes differ severalfold. On the 67 that all three have, the median errors are 25% in r²SCAN+rVV10, 26% in PBEsol and 19% in RPBE.", "Against 26 measured adsorption energies of metal atoms, nearly all on metals, r²SCAN+rVV10's median error is 26% (0.53 eV; always guessing the measured median gives 15%), and it binds too strongly in 21. That misses our mark of 10%.", "A harder search from other starts, begun on another potential, was made for 24 random cases of this sort. It changed none of 31 barriers by over 0.03 eV, and 2 more had a value in only one of the searches. Rearranged structures are only met by chance, and it met one over 0.1 eV below the usual search's lowest in 1 of those cases. In one its lowest site was 1.6 eV (20%) higher.", "In 15 random cases on flat metals, two more layers with a finer k-mesh and more vacuum changed barriers by a mean of 0.01 eV (2% of their mean size) and at most 0.03 eV, and adsorption energies by a mean of 0.04 eV (1% or less of their mean size) and at most 0.14 eV. In 1 case the larger cell gave no barrier. In one more the two cells' lowest sites were unlike structures, 2.8 eV apart.", "In 11 random cases on flat metals, a wider cell changed barriers by a mean of 0.01 eV (3% of their mean size) and at most 0.07 eV, and adsorption energies by a mean of 0.04 eV (1% of their mean size) and at most 0.11 eV. In one more the two cells' lowest sites were unlike structures, 1.1 eV apart."], "meanings": "An adsorption energy is from the clean slab and the free atom, and is negative where the atom binds. A barrier for hopping is the highest saddle on the lowest route that was found from the adatom's lowest site to a copy of it, less that site's energy. A structure counts as rearranged, and not as a site, if an atom of the slab has left its place, or if the adatom lies over 2 Å below where it would touch the slab from above (by covalent radii).", "energies_eV": {"barrier for hopping, in the easiest direction": {"r²SCAN+rVV10": 0.036, "PBEsol": 0.033, "RPBE": 0.025}, "adsorption energy": {"r²SCAN+rVV10": -1.94, "PBEsol": -2.208, "RPBE": -1.444}}, "agreement_between_methods": ["The barrier for hopping spans 0.011 eV among these 3 methods, or 35% of their mean size.", "The adsorption energy spans 0.764 eV among these 3 methods, or 41% of their mean size.", "They agree on the sign of each energy that more than one of them gives."], "rates_per_second": {"about": "At 25, 100, 250 and 400 °C, for crossing one copy of that saddle from the site that its barrier counts from, by transition-state theory with no tunnelling or recrossing. Every method takes r²SCAN+rVV10's prefactors, which treat the adatom alone, on a held slab, as a quantum harmonic oscillator. The prefactors haven't been checked against measurements, and an error of 0.1 eV in a barrier changes a rate 49-fold at 25 °C and 5.6-fold at 400 °C.", "hopping, in the easiest direction": {"prefactor": "1.2e12, 1.2e12, 1.2e12, 1.2e12 (from vibrations of 1.6, 1.8 and 3.5 THz at the site, and 2.3 and 3.5 THz across the saddle)", "note": "The barrier is under 3 kT from 25 °C in r²SCAN+rVV10, PBEsol and RPBE. The motion is then no longer by separate hops, and the rate is only a scale.", "r²SCAN+rVV10": "3.0e11, 4.0e11, 5.5e11, 6.5e11", "PBEsol": "3.4e11, 4.3e11, 5.8e11, 6.9e11", "RPBE": "4.6e11, 5.6e11, 7.0e11, 7.9e11", "fastest_over_slowest": "1.5, 1.4, 1.3, 1.2"}}, "routes_in_r²SCAN+rVV10": {"barrier for hopping, in the easiest direction": "Routes of this height span the whole plane. On the corrected potential one of them has 2 moves, of 1.7 and 1.7 Å, and advances by (-1.5, 2.6) Å."}, "sites_and_saddles_in_r²SCAN+rVV10": {"lowest site": {"place": "an fcc hollow (above no atom of the second layer)", "nearest_neighbours_A": "1 Ag at 2.81, 2 Ag at 2.83", "height_over_the_clean_slab's_outermost_atom_A": 2.19, "most_displaced_atom_of_the_slab": "Ag, by 0.07 Å", "adatom's_Bader_charge_e": 0.35, "adatom's_Hirshfeld_moment_muB": 4.66, "cell's_moment_muB": 5.17, "change_in_the_work_function_eV": -0.39, "atoms_around_the_adatom_A": "Mo 0.00 0.00 0.00; Ag -1.51 -0.87 -2.20; Ag 0.04 1.79 -2.19; Ag 1.57 -0.86 -2.19; Ag -2.91 1.72 -2.15; Ag 0.04 -3.38 -2.15; Ag 2.99 1.72 -2.15"}, "saddle of the hop": {"energy_over_the_lowest_site_eV": 0.036, "place": "a bridge", "nearest_neighbours_A": "2 Ag at 2.76, 1 Ag at 3.19, 1 Ag at 3.25", "height_over_the_clean_slab's_outermost_atom_A": 2.16, "most_displaced_atom_of_the_slab": "Ag, by 0.16 Å", "adatom's_Bader_charge_e": 0.35, "adatom's_Hirshfeld_moment_muB": 4.65, "cell's_moment_muB": 5.17, "change_in_the_work_function_eV": -0.38, "adatom's_rough_share_of_the_motion_along_the_path": 0.98, "atoms_around_the_adatom_A": "Mo 0.00 0.00 0.00; Ag 0.85 1.39 -2.22; Ag -0.78 -1.43 -2.22; Ag -2.11 1.22 -2.07; Ag 2.17 -1.25 -2.07; Ag -0.71 3.86 -2.14; Ag -3.70 -1.31 -2.14; Ag 3.76 1.27 -2.14; Ag 0.78 -3.89 -2.14; Ag -0.70 0.40 -4.44"}, "other site 1": {"energy_over_the_lowest_site_eV": 0.009, "place": "an hcp hollow (above an atom of the second layer)", "nearest_neighbours_A": "3 Ag at 2.83", "height_over_the_clean_slab's_outermost_atom_A": 2.19, "most_displaced_atom_of_the_slab": "Ag, by 0.06 Å", "adatom's_Bader_charge_e": 0.35, "adatom's_Hirshfeld_moment_muB": 4.67, "cell's_moment_muB": 5.17, "change_in_the_work_function_eV": -0.39, "atoms_around_the_adatom_A": "Mo 0.00 0.00 0.00; Ag -1.53 0.89 -2.20; Ag 0.01 -1.77 -2.20; Ag 1.55 0.89 -2.20; Ag -2.94 -1.70 -2.16; Ag 0.01 3.41 -2.16; Ag 2.96 -1.70 -2.16"}}, "clean_surface": {"work_function_eV": {"r²SCAN+rVV10": 4.41, "PBEsol": 4.49, "RPBE": 4.13}, "top_layer's_d_band_centre_from_the_Fermi_level_eV": {"r²SCAN+rVV10": {"Ag": -4.35}}}, "free_atom": {"moment_muB": {"r²SCAN+rVV10": 6.0, "PBEsol": 6.0, "RPBE": 6.0}}, "run_times": ["r²SCAN+rVV10 relaxation of a bulk metal in the DFT code (1 atoms): 8 s on 8 vCPUs (AMD EPYC).", "r²SCAN+rVV10 relaxation of a clean slab (64 atoms): 330 s on 16 vCPUs (AMD EPYC).", "search for sites and paths on the learned potential PET-MAD-S v1.6.0 (65 atoms): 204 s on 8 vCPUs (Intel Xeon).", "r²SCAN+rVV10 single points that steer the search in the DFT code, 6 runs (65 atoms): 154 to 380 s each on 16 vCPUs (AMD EPYC, Intel Xeon).", "search for sites and paths on the learned potential PET-OMat-S v1.0.0, corrected to the DFT points so far, 3 runs (65 atoms): 81 to 225 s each on 8 vCPUs (AMD EPYC, Intel Xeon).", "r²SCAN+rVV10 points that settle a minimum, and its search for lower states, in the DFT code, 2 runs (65 atoms): 608 to 675 s each on 16 vCPUs (Intel Xeon).", "r²SCAN+rVV10 points that settle a saddle, and its search for lower states, in the DFT code (65 atoms): 581 s on 16 vCPUs (AMD EPYC).", "r²SCAN+rVV10 single point of a clean slab, with the search for lower states, in the DFT code (64 atoms): 1,107 s on 16 vCPUs (Intel Xeon).", "r²SCAN+rVV10 states of a free atom in the DFT code (1 atoms): 25 s on 8 vCPUs (AMD EPYC).", "r²SCAN+rVV10 single points for the adatom's vibrations in the DFT code, 2 runs (65 atoms): 474 to 585 s each on 16 vCPUs (Intel Xeon).", "PBEsol relaxation of a bulk metal in the DFT code (1 atoms): 8 s on 8 vCPUs (AMD EPYC).", "PBEsol relaxation of a clean slab, 2 runs (64 atoms): 21 to 232 s each on 16 vCPUs (AMD EPYC).", "PBEsol single point of a clean slab, with the search for lower states, in the DFT code (64 atoms): 393 s on 16 vCPUs (Intel Xeon).", "PBEsol states of a free atom in the DFT code (1 atoms): 10 s on 8 vCPUs (AMD EPYC).", "PBEsol points that settle a minimum, and its search for lower states, in the DFT code, 2 runs (65 atoms): 304 to 730 s each on 16 vCPUs (Intel Xeon).", "PBEsol points that settle a saddle, and its search for lower states, in the DFT code (65 atoms): 455 s on 16 vCPUs (Intel Xeon).", "RPBE relaxation of a bulk metal in the DFT code (1 atoms): 8 s on 8 vCPUs (AMD EPYC).", "RPBE relaxation of a clean slab, 2 runs (64 atoms): 19 to 637 s each on 16 vCPUs (AMD EPYC, Intel Xeon).", "RPBE single point of a clean slab, with the search for lower states, in the DFT code (64 atoms): 309 s on 16 vCPUs (Intel Xeon).", "RPBE states of a free atom in the DFT code (1 atoms): 9 s on 8 vCPUs (AMD EPYC).", "RPBE points that settle a minimum, and its search for lower states, in the DFT code, 2 runs (65 atoms): 178 to 210 s each on 16 vCPUs (AMD EPYC).", "RPBE points that settle a saddle, and its search for lower states, in the DFT code (65 atoms): 411 s on 16 vCPUs (AMD EPYC)."]}